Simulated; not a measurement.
{"property": "capture of carriers at a defect's level", "host": "diamond", "formula": "C", "space_group": "Fd-3m", "defect": "Al on a site of C next to O on a site of C", "symbol": "Al_C–O_C", "level": "(+1/0)", "series": ["Capture at the levels of Al_C–O_C in diamond", "Capture at the (+1/0) level of Al_C in diamond, alone and with a neighbouring defect", "Capture at the (+1/0) level of O_C in diamond, alone and with a neighbouring defect"], "method": "Every value is calculated by DFT, and not measured, in our plane-wave PAW DFT code. Each is under its method's name: the screened hybrid HSE06; DD-r²SCAN, which is r²SCAN with a share of 1/ε∞ = 0.173 of unscreened exact exchange; the middle-range hybrid HISS; or plain r²SCAN, whose gap is too narrow. The cell has 216 sites, on r²SCAN's lattice, with a shifted 2×2×2 k-mesh and smooth cutoffs centred on 510 eV (HSE06 and HISS) and 540 eV (DD-r²SCAN and r²SCAN). Each charge's start came from a search of many sites, shapes and spins in r²SCAN and HSE06, on an earlier build. HSE06 relaxed those starts. To find two states that a downhill path joins, one charge's structure is then given the other charge and relaxed. Each method relaxed both states at those spins, and followed each along the line through the minima, with closed shells kept unpolarised. Lower electronic states were searched for at both minima's structures, and not at the other points. The points take a looser SCF tolerance than the default, which moved a test's energy by under 0.2 meV. Where the carrier leaves its orbital on the defect, the difference of the two curves is extended as a straight line. Levels have Kumagai and Oba's correction (Phys. Rev. B 89, 195205), and count from that method's own band edges. Cross-sections follow Alkauskas, Yan and Van de Walle (Phys. Rev. B 90, 075202), on each method's anharmonic curves. All take HSE06's electron–phonon coupling with the bands within 26 meV of the edge, uncorrected for the cell's charge, and a point charge's Sommerfeld factor at HSE06's harmonic mean mass. That analysis is by our own code. There is no spin–orbit coupling, dispersion term, vibrational entropy or narrowing of the gap by vibrations.", "lab_check": {"result": "This kind missed most of the marks that were set before it was compared with measurements. Only its levels passed. The figures are HSE06's, mostly for Si, Ge and GaN, and no gate oxide or silicon nitride was checked.", "levels": "Passed in HSE06 and DD-r²SCAN, and missed in the other two. 55 of 57 were found, and missed by 0.13 eV on average (10% of the gap), and by up to 0.67. DD-r²SCAN's missed by 0.13, HISS's by 0.18 and r²SCAN's by 0.28. Differences within a host missed by 0.14 eV, which is 90% of their mean size, though those over 0.2 eV had the right sign in 93% of pairs. The only three in oxides (Ga₂O₃ and ZnO) were all about 0.4 eV too shallow (34 to 71% of their depth). HSE06's gaps of GaN and AlN are 8% too narrow, and the other hybrids' 5 to 16% too wide. Oxides' gaps may be further off.", "relaxation_energies": "Missed. 20 were too large by 0.17 eV on average (53% of the measured mean), as an offset and not a factor, and the other hybrids' were larger still. In GaN about 0.07 eV of that comes from how the measured ones are defined. Changes within a host were good to 28%, and those over 0.1 eV had the right sign in 96% of pairs. Ten phonon energies were 37% too low, largely as they leave out the ions beyond the cell.", "light": "Missed. All 16 energies were too low, by 0.45 eV on average (17%; DD-r²SCAN's missed by 12% and HISS's by 11%) and by up to 1.3 in ZnO, though changes over 0.2 eV within a host all had the right sign. Ten widths in GaN were within 11% on average, but their order was unreliable.", "cross_sections": "Missed badly. 30 of 44 got a value. The 16 that release under three times their relaxation energy were off by a median factor of 10, and by up to 10⁵. The other 14 were off by a median factor of about 6,000, and by up to 10¹⁰ or more, nearly all too low, as were all 7 at attractive centres.", "barriers": "Missed. The cross-sections' own had a value for only 11, which missed by 0.02 eV on average, or as much as their size. Of the 16 classical barriers on the curves, 8 were under 0.1 eV, and the rest were 0.12 to 2.3 eV. So a high barrier or a small cross-section here doesn't show that the real capture is slow."}, "known_error": "A random sample, of 69 levels of 25 defects, was repeated in HSE06 in a cell about twice as large, at one k-point. In gaps over 2 eV the levels moved by 0.3% of the gap on average, the relaxation energies by 1.5% of their mean and the barriers by 5% of theirs. In narrower gaps those were 1.3%, 7% and 27%, the last mostly in a few cases. Cross-sections typically moved under twofold, but at worst by over 10⁵ (in Ge). By the later, fuller set of those repeats, about one in nine distances between the minima, and one in seven Huang–Rhys factors, moved by 10% or more. Searching 26 crossings in all coordinates changed their barriers by about 20% of their mean, and lowered 5 by over 0.1 eV. In a small cell, VASP's HSE06 repeated 172 sums of the two relaxation energies to 0.3% of their mean in the wider gaps, and to 0.5% in the narrower. In one more it ended in another electronic state, and was 55% higher. A barrier that rests on an extended curve is rough. Searching 61 defects again, with three times the random moves, found a lower state at 7 of their 183 stable charges (4%).", "definitions": "Q is the mass-weighted distance along the straight line from the higher charge's minimum (x = 0) to the lower's (x = 1). A charge's relaxation energy is its energy at the other's structure above its own minimum. Its phonon energy is from the cell's curvature along Q about that minimum, and its Huang–Rhys factor counts the phonons in its relaxation. A barrier on the curves is the least classical energy at which the two states meet, with the carrier at its band's edge. Tunnelling or a crossing off the line can make a real activation energy far lower, and a repulsive centre's field adds to it. Marcus's is (released − λ)²/4λ, for the mean relaxation energy λ, where the two are within twofold. A capture is inverted if it releases more than the final charge's relaxation energy. Light's energies are vertical ones, between the level and that band's edge. They're given where they lie in the gap and both charges keep the carrier on the defect, and don't show that it glows. A width is at half height, for a Gaussian. It takes one vibration along the line for all those in the cell, and so is narrower than they would give wherever soft and stiff ones both take part. A cross-section is for direct capture by many phonons alone, into one final structure, and is the coefficient over √(3kT/m), with the density-of-states mass. It leaves out capture through excited or hydrogen-like states, other vibrations, Auger capture and light, so a real one can be far larger. The carrier is taken to be in its band, though many oxides trap holes by themselves. A host's atom between the sites, with an empty site beside it, has sometimes just swung aside by about 1 Å, with its bonds whole. A small v is a vacancy.", "notes_with_values_in_HSE06_unless_they_name_another_method": ["Some of these results are doubtful; see the notes after them."], "band_gap_eV": {"HSE06": 5.3, "DD-r²SCAN": 5.59, "HISS": 6.02, "r²SCAN": 4.36}, "level_above_valence_band_eV": {"HSE06": 1.03, "DD-r²SCAN": 1.02, "HISS": 1.22, "r²SCAN": 0.54}, "distance_between_the_minima_u½Å": {"HSE06": 1.63, "DD-r²SCAN": 1.62, "HISS": 1.68, "r²SCAN": 1.57}, "longest_move_of_an_atom_Å": {"HSE06": 0.31, "DD-r²SCAN": 0.31, "HISS": 0.32, "r²SCAN": 0.3}, "states": [{"charge": 1, "net_spin_μB": 0, "structure_in_HSE06": "One O lies on a 4-fold site of C, with 3 C at 1.60 Å and 1 Al at 1.77 Å. One Al lies on a 4-fold site of C, with 3 C at 1.76 Å and 1 O at 1.77 Å. Those two atoms are 1.77 Å apart.", "relaxation_energy_eV": {"HSE06": 0.55, "DD-r²SCAN": 0.55, "HISS": 0.63, "r²SCAN": 0.44}, "phonon_energy_meV": {"HSE06": 54, "DD-r²SCAN": 53, "HISS": 58, "r²SCAN": 48}, "Huang_Rhys_factor": {"HSE06": 10.0, "DD-r²SCAN": 10.0, "HISS": 11.0, "r²SCAN": 9.2}}, {"charge": 0, "net_spin_μB": 1, "structure_in_HSE06": "One O lies 0.38 Å from a 4-fold site of C, with 2 C at 1.45 Å and 1 Al at 1.71 Å. One Al lies on a 4-fold site of C, with 1 O at 1.71 Å and 3 C at 1.77 to 1.79 Å. Those two atoms are 1.71 Å apart.", "relaxation_energy_eV": {"HSE06": 1.28, "DD-r²SCAN": 1.34, "HISS": 1.72, "r²SCAN": 1.04}, "phonon_energy_meV": {"HSE06": 77, "DD-r²SCAN": 79, "HISS": 81, "r²SCAN": 77}, "Huang_Rhys_factor": {"HSE06": 17.0, "DD-r²SCAN": 17.0, "HISS": 21.0, "r²SCAN": 14.0}}], "electron_capture": {"reaction": "Al_C–O_C(+1) + e⁻ → Al_C–O_C(0)", "centre": "attractive", "energy_released_eV": {"HSE06": 4.26, "DD-r²SCAN": 4.57, "HISS": 4.8, "r²SCAN": 3.82}, "barrier_on_the_curves_eV": {"HSE06": "not found, as the level stops moving", "DD-r²SCAN": "not found, as the level stops moving", "HISS": "not found, as the level stops moving", "r²SCAN": "not found, as the level stops moving"}, "emitted_light_eV": {"HSE06": 2.98, "DD-r²SCAN": 3.23, "HISS": 3.08, "r²SCAN": 2.78}, "absorbed_light_that_frees_the_carrier_eV": {"HSE06": 4.82, "DD-r²SCAN": 5.12, "HISS": 5.43, "r²SCAN": 4.27}, "no_cross_section": "The curves give none."}, "hole_capture": {"reaction": "Al_C–O_C(0) + h⁺ → Al_C–O_C(+1)", "centre": "neutral", "energy_released_eV": {"HSE06": 1.03, "DD-r²SCAN": 1.02, "HISS": 1.22, "r²SCAN": 0.54}, "barrier_on_the_curves_eV": {"HSE06": "not found, as the level stops moving", "DD-r²SCAN": "not found, as the level stops moving", "HISS": "not found, as the level stops moving", "r²SCAN": 0.02}, "emitted_light_eV": {"HSE06": 0.48, "DD-r²SCAN": 0.47, "HISS": 0.59, "r²SCAN": 0.09}, "its_width_at_0_K_eV": {"HSE06": 0.27, "DD-r²SCAN": 0.27, "HISS": 0.29}, "absorbed_light_that_frees_the_carrier_eV": {"HSE06": 2.32, "DD-r²SCAN": 2.36, "HISS": 2.94, "r²SCAN": 1.58}, "doubts_on_the_cross_section": "In r²SCAN the curves cross close to the minimum at which the coupling was taken, where a coupling that is linear in the move vanishes, so the cross-section may be off tenfold or more, mostly by being too small.", "direct_multiphonon_cross_section_at_300_K_cm²": {"r²SCAN": 1.2e-15}, "in_HSE06": {"coupling_eV_per_u½Å": 0.17, "coupling_taken_at": "Al_C–O_C(0)", "Sommerfeld_factor_at_300_K": 1.0}}, "agreement_between_methods": {"the_level_lies": {"in the gap's lower half": "HSE06, DD-r²SCAN, HISS and r²SCAN"}, "the_electron's_capture_is": {"inverted": "HSE06, DD-r²SCAN, HISS and r²SCAN"}, "the_hole's_capture_is": {"inverted": "HSE06, DD-r²SCAN, HISS and r²SCAN"}, "range_of_λ_among_the_hybrids_as_percent_of_its_mean": 25}, "atoms_in_HSE06": {"orbital_that_takes_the_carrier": "By Löwdin's projections at x = 0.5 and one k-point, which can make like atoms differ, it has 55% on C2 (mostly p) and 14% on O1 (mostly p), and 5% on the half of the atoms that is furthest from the defect.", "bonds_and_near_distances_that_change_most_Å_from_+1_to_0": ["C2–O1 1.605 → 2.087", "C3–O1 1.605 → 1.449", "C1–O1 1.605 → 1.449", "O1–Al1 1.769 → 1.712", "C2–C8 1.534 → 1.483", "C2–C7 1.534 → 1.483"], "columns": "atom | place at x = 0, in Å from the defect's middle | move to x = 1, in Å | moments at x = 0 and 1, in μB", "nearest_atoms": ["O1 | -0.51 0.51 -0.51 | 0.13 0.25 0.13 | 0.00 0.10", "Al1 | 0.51 -0.51 0.51 | -0.06 0.02 -0.06 | 0.00 0.02", "C1 | -1.35 1.35 0.56 | 0.06 0.05 -0.02 | 0.00 0.01", "C2 | -1.35 -0.56 -1.35 | -0.07 -0.15 -0.07 | 0.00 0.52", "C3 | 0.56 1.35 -1.35 | -0.02 0.05 0.06 | 0.00 0.01", "C4 | -0.53 -1.52 1.52 | 0.00 0.00 -0.01 | 0.00 0.00", "C5 | 1.52 0.53 1.52 | -0.01 -0.02 -0.01 | 0.00 0.00", "C6 | 1.52 -1.52 -0.53 | -0.01 0.00 0.00 | 0.00 0.00", "C7 | -2.17 -1.41 -0.37 | -0.02 -0.04 -0.02 | 0.00 0.04", "C8 | -0.37 -1.41 -2.17 | -0.02 -0.04 -0.02 | 0.00 0.04"]}, "curves_in_HSE06": {"columns": "x | Q in u½Å | the cell's energy in eV above its own minimum, of Al_C–O_C(+1) | of Al_C–O_C(0). Brackets mark a point that the curve leaves out, as one charge's electrons are changing their state there or before it, and a dash one that wasn't obtained.", "points": ["-0.94 | -1.53 | 2.687 | (3.342)", "-0.77 | -1.27 | 1.470 | (2.273)", "-0.58 | -0.94 | 0.628 | (1.607)", "-0.47 | -0.76 | 0.352 | (1.427)", "0.00 | 0.00 | 0.000 | (1.284)", "0.25 | 0.41 | 0.045 | 0.978", "0.50 | 0.82 | 0.152 | 0.477", "0.75 | 1.23 | 0.315 | 0.121", "1.00 | 1.63 | 0.552 | 0.000", "1.27 | 2.07 | 0.919 | 0.137", "1.56 | 2.56 | 1.499 | 0.593", "1.87 | 3.06 | 2.342 | 1.391", "2.20 | 3.60 | 3.542 | 2.588"]}, "host_crystal": {"primitive_cell_Å": ["0.0000 1.7799 -1.7799", "-1.7799 -1.7799 0.0000", "0.0000 1.7799 1.7799"], "supercell_matrix": [[-3, 0, 3], [-3, 0, -3], [-3, -6, -3]], "nearest_image_Å": 10.7, "means_over_directions_in_r²SCAN": {"optical_permittivity": 5.78, "static_permittivity": 5.78}, "masses_of_one_band_and_valley_in_HSE06": {"electron": {"density_of_states": 0.48, "harmonic_mean": 0.37}, "hole": {"density_of_states": 0.61, "harmonic_mean": 0.33}}}, "notes_on_the_results": {"notes_with_values_in_HSE06_unless_they_name_another_method": ["In HSE06, DD-r²SCAN, HISS and r²SCAN the level stops moving along the line before it reaches the conduction band. An excited state, which an extended curve may follow, or other motions could still take it there, so this doesn't show that electrons are captured slowly.", "In HSE06, DD-r²SCAN and HISS the level stops moving along the line before it reaches the valence band. An excited state, which an extended curve may follow, or other motions could still take it there, so this doesn't show that holes are captured slowly.", "In HSE06, DD-r²SCAN, HISS and r²SCAN the carrier changes its orbital on the defect between the minima. The curves keep to one orbital, so barriers beyond that change are less sure."]}, "run_times": ["HSE06 relaxation and search for lower electronic states in our DFT code, 3 runs (216 atoms): 29 to 41 s each on one H100.", "HSE06 in our DFT code: both charges' relaxations, the points of both curves, and the searches for lower electronic states (216 atoms): 273 s on one H100.", "HSE06 relaxation of the perfect supercell, and band edges in the primitive cell, in our DFT code (216 atoms): 13 s on one H100.", "HSE06 electron–phonon couplings with the band edges in our DFT code (216 atoms): 147 s on one H100.", "DD-r²SCAN in our DFT code: both charges' relaxations, the points of both curves, and the searches for lower electronic states (216 atoms): 347 s on one H100.", "DD-r²SCAN relaxation of the perfect supercell, and band edges in the primitive cell, in our DFT code (216 atoms): 15 s on one H100.", "HISS in our DFT code: both charges' relaxations, the points of both curves, and the searches for lower electronic states (216 atoms): 281 s on one H100.", "HISS relaxation of the perfect supercell, and band edges in the primitive cell, in our DFT code (216 atoms): 24 s on one H100.", "r²SCAN in our DFT code: both charges' relaxations, the points of both curves, and the searches for lower electronic states (216 atoms): 1,550 s on 32 vCPUs (AMD EPYC 9755).", "r²SCAN relaxation of the perfect supercell, and band edges in the primitive cell, in our DFT code (216 atoms): 38 s on 32 vCPUs (Intel Xeon)."]}